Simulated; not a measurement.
{"formula": "Ni6AlGe", "space_group": "P4/mmm", "property": "magnetic ground state among collinear orders", "method": {"name": "r²SCAN", "program": "dft", "known_error": "On metals of V to Ni other than oxides and halides in our tests, it told rightly whether a magnet has a net moment or is an antiferromagnet in 82 of 96, made strong magnets' net moments 14% too large on average, and gave moments to 13 of 22 that have no magnetic order. Its competing phases and elements may have used any of our builds. Put on one zero, their energies agreed within 0.13 meV per atom in nine of ten, but about one magnetic run in fifty ended in another state."}, "notes": ["The moments are spins alone, and a site's is that within a sphere whose radius is about 0.4 of its atom's shortest bond.", "A label such as Ni1 counts that element's sites, in the structure's order.", "Moments that are too large can reverse the polarisation's sign, as they do in iron.", "In our tests r²SCAN made most magnetic metals' net moments too large, a few by over half. A weak moment can be several times too large, and even a large one may not be real."], "caution": "Some of these results are doubtful; see the notes after them.", "structure": {"cell": {"a": 4.991, "c": 3.529}, "sites": [["Ni", "2e", 0, 0.5, 0.5], ["Ni", "4j", 0.2496, 0.2496, 0], ["Al", "1b", 0, 0, 0.5], ["Ge", "1d", 0.5, 0.5, 0.5]], "relaxed_in": "r²SCAN", "starting_structure": "a calculated one from the Alexandria database"}, "values": {"magnetic_order": "ferromagnetic", "kind_of_order_is_decided_in_this_method": true, "net_moment_μB_per_formula_unit": 1.25, "magnetisation_T": 0.17, "site_moments_μB": {"Ni1": 0.26, "Ni2": 0.26}, "spin_polarisation_at_fermi_level_percent": -73, "list_of_orders": [{"order": "parallel spins", "energy_meV_per_magnetic_atom": 0}, {"order": "no moments", "energy_meV_per_magnetic_atom": 11.5}]}, "ground_state": {"method": "r²SCAN", "program": "dft", "energy_above_hull_meV_per_atom": 2}, "notes_on_the_results": {"notes": ["By their coarse meshes of k-points, the list's energies can be several meV off.", "The polarisation is averaged over about 0.1 eV, and is negative since it favours the minority spin.", "DFT often gives a metal weak moments that the real one lacks, so this one's may not be real.", "This is the lowest state found from 15 collinear starts. The list's distances and energies, per Ni, are from rougher runs with fewer k-points, on the structure relaxed from parallel spins. With the full k-points, and relaxed only where that promised a gain, the best other state lies 12.1 meV per Ni higher."]}}